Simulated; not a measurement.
{"series": "A free film of monoclinic (P2₁/c) HfO2 with (-111) faces, 5 layers of cations thick, at its crystal's own lattice, with n × (H2O taken up) on each face of the cell", "what_changes": "the number n", "about": "These values are gathered from the members' own records, and the series may have further members that aren't given here. A pair of members is compared in the methods that have both. The methods disagree on it if two put it in opposite orders, each by more than any stated margin, and it's otherwise too close to tell if one is within that margin. Signs are counted likewise. A percentage is null where the mean size is within the margin. Agreement between methods doesn't show that they're right.", "quantities": [{"quantity": "the mean surface energy of its two faces, against free H2O at 0 K, in J/m²", "methods_and_checks": ["Single points, in VASP unless another code is named, on r²SCAN+rVV10 structures that the learned potential PET-MAD searched, at 0 K with static nuclei. One-shot HSE06 is HSE06's energy and levels on r²SCAN+rVV10's orbitals, without self-consistency. r²SCAN+rVV10's adsorption energies of water, with no vibrations, against 10 heats measured on oxides' powders: 39% off on average (our mark is 25%), and 10 are too large in size; the changes between them are 59% off (mark 50%), and 26 of 33 go the right way. This missed our marks. r²SCAN+rVV10's adsorption energies of water and ammonia, with no vibrations, against 6 from thermal desorption off single faces of TiO2 and MgO: 24% off on average (our mark is 25%), and 5 are too large in size; the changes between them are 40% off (mark 50%), and 6 of 6 go the right way. This met our marks. r²SCAN+rVV10's surface energies with water, against 7 measured on powders: 62% off on average (our mark is 25%), and 0 are too large in size; the changes between them are 92% off (mark 50%), and 13 of 17 go the right way. This missed our marks. A search with twice the effort, from another seed, found a lower form, by over 0.02 J/m², in 3 of 34 films with an ending or moved ions that keep their phase. The largest gain was 0.09 J/m², or 8% of their mean surface energy. The records give the forms so found, but a film with no such start may have missed as much."], "members": [{"member": "n = 1", "r²SCAN+rVV10": 0.873, "r²SCAN": 0.698, "PBEsol": 0.644, "LDA": 0.714, "one-shot HSE06": 0.658}, {"member": "n = 2", "r²SCAN+rVV10": 0.352, "r²SCAN": 0.221, "PBEsol": 0.171, "LDA": 0.118, "one-shot HSE06": 0.226}, {"member": "n = 3", "r²SCAN+rVV10": -0.069, "r²SCAN": -0.142, "PBEsol": -0.202, "LDA": -0.402, "one-shot HSE06": -0.066}, {"member": "n = 4", "note": "Some of its molecules are on no cation, and its levels depend on how those are turned, so they aren't compared.", "r²SCAN+rVV10": -0.395, "r²SCAN": -0.425, "PBEsol": -0.519, "LDA": -0.842, "one-shot HSE06": -0.303}, {"member": "n = 5", "note": "Some of its molecules are on no cation, and its levels depend on how those are turned, so they aren't compared.", "r²SCAN+rVV10": -0.708, "r²SCAN": -0.688, "PBEsol": -0.826, "LDA": -1.299, "one-shot HSE06": -0.504}, {"member": "n = 6", "note": "Some of its molecules are on no cation, and its levels depend on how those are turned, so they aren't compared.", "r²SCAN+rVV10": -0.966, "r²SCAN": -0.909, "PBEsol": -1.044, "LDA": -1.61, "one-shot HSE06": -0.682}], "agreement": {"margin": 0.02, "all methods": {"on_each_member's_sign": {"agree": 6, "disagree": 0}, "on_each_pair's_order": {"agree": 15, "disagree": 0}}, "r²SCAN against r²SCAN+rVV10": {"on_each_member's_sign": {"agree": 6, "disagree": 0}, "on_each_pair's_order": {"agree": 15, "disagree": 0}, "mean_difference": -0.0553, "mean_absolute_difference_as_percent_of_the_mean_size": 14.5, "mean_absolute_difference_in_changes_between_members_as_percent_of_their_mean_size": 13.0}, "PBEsol against r²SCAN+rVV10": {"on_each_member's_sign": {"agree": 6, "disagree": 0}, "on_each_pair's_order": {"agree": 15, "disagree": 0}, "mean_difference": -0.144, "mean_absolute_difference_as_percent_of_the_mean_size": 25.7, "mean_absolute_difference_in_changes_between_members_as_percent_of_their_mean_size": 7.5}, "LDA against r²SCAN+rVV10": {"on_each_member's_sign": {"agree": 6, "disagree": 0}, "on_each_pair's_order": {"agree": 15, "disagree": 0}, "mean_difference": -0.401, "mean_absolute_difference_as_percent_of_the_mean_size": 71.6, "mean_absolute_difference_in_changes_between_members_as_percent_of_their_mean_size": 28.4}, "one-shot HSE06 against r²SCAN+rVV10": {"on_each_member's_sign": {"agree": 6, "disagree": 0}, "on_each_pair's_order": {"agree": 15, "disagree": 0}, "mean_difference": 0.0403, "mean_absolute_difference_as_percent_of_the_mean_size": 27.5, "mean_absolute_difference_in_changes_between_members_as_percent_of_their_mean_size": 28.1}}}, {"quantity": "the film's energy over the compound's usual crystal, against free H2O at 0 K, in meV per cation", "methods_and_checks": ["Single points, in VASP unless another code is named, on r²SCAN+rVV10 structures that the learned potential PET-MAD searched, at 0 K with static nuclei. One-shot HSE06 is HSE06's energy and levels on r²SCAN+rVV10's orbitals, without self-consistency. r²SCAN+rVV10's adsorption energies of water, with no vibrations, against 10 heats measured on oxides' powders: 39% off on average (our mark is 25%), and 10 are too large in size; the changes between them are 59% off (mark 50%), and 26 of 33 go the right way. This missed our marks. r²SCAN+rVV10's adsorption energies of water and ammonia, with no vibrations, against 6 from thermal desorption off single faces of TiO2 and MgO: 24% off on average (our mark is 25%), and 5 are too large in size; the changes between them are 40% off (mark 50%), and 6 of 6 go the right way. This met our marks. r²SCAN+rVV10's surface energies with water, against 7 measured on powders: 62% off on average (our mark is 25%), and 0 are too large in size; the changes between them are 92% off (mark 50%), and 13 of 17 go the right way. This missed our marks. A search with twice the effort, from another seed, found a lower form, by over 0.02 J/m², in 3 of 34 films with an ending or moved ions that keep their phase. The largest gain was 0.09 J/m², or 8% of their mean surface energy. The records give the forms so found, but a film with no such start may have missed as much."], "members": [{"member": "n = 1", "r²SCAN+rVV10": 237.3, "r²SCAN": 189.9, "PBEsol": 175.1, "LDA": 194.1, "one-shot HSE06": 178.9}, {"member": "n = 2", "r²SCAN+rVV10": 95.8, "r²SCAN": 60.1, "PBEsol": 46.5, "LDA": 32.0, "one-shot HSE06": 61.4}, {"member": "n = 3", "r²SCAN+rVV10": -18.8, "r²SCAN": -38.6, "PBEsol": -55.0, "LDA": -109.4, "one-shot HSE06": -17.9}, {"member": "n = 4", "note": "Some of its molecules are on no cation, and its levels depend on how those are turned, so they aren't compared.", "r²SCAN+rVV10": -107.4, "r²SCAN": -115.5, "PBEsol": -141.1, "LDA": -229.0, "one-shot HSE06": -82.3}, {"member": "n = 5", "note": "Some of its molecules are on no cation, and its levels depend on how those are turned, so they aren't compared.", "r²SCAN+rVV10": -192.5, "r²SCAN": -187.2, "PBEsol": -224.4, "LDA": -353.1, "one-shot HSE06": -137.1}, {"member": "n = 6", "note": "Some of its molecules are on no cation, and its levels depend on how those are turned, so they aren't compared.", "r²SCAN+rVV10": -262.5, "r²SCAN": -247.1, "PBEsol": -283.8, "LDA": -437.8, "one-shot HSE06": -185.5}], "agreement": {"margin": 3.0, "all methods": {"on_each_member's_sign": {"agree": 6, "disagree": 0}, "on_each_pair's_order": {"agree": 15, "disagree": 0}}, "r²SCAN against r²SCAN+rVV10": {"on_each_member's_sign": {"agree": 6, "disagree": 0}, "on_each_pair's_order": {"agree": 15, "disagree": 0}, "mean_difference": -15.0, "mean_absolute_difference_as_percent_of_the_mean_size": 14.4, "mean_absolute_difference_in_changes_between_members_as_percent_of_their_mean_size": 13.0}, "PBEsol against r²SCAN+rVV10": {"on_each_member's_sign": {"agree": 6, "disagree": 0}, "on_each_pair's_order": {"agree": 15, "disagree": 0}, "mean_difference": -39.1, "mean_absolute_difference_as_percent_of_the_mean_size": 25.7, "mean_absolute_difference_in_changes_between_members_as_percent_of_their_mean_size": 7.5}, "LDA against r²SCAN+rVV10": {"on_each_member's_sign": {"agree": 6, "disagree": 0}, "on_each_pair's_order": {"agree": 15, "disagree": 0}, "mean_difference": -109.0, "mean_absolute_difference_as_percent_of_the_mean_size": 71.7, "mean_absolute_difference_in_changes_between_members_as_percent_of_their_mean_size": 28.4}, "one-shot HSE06 against r²SCAN+rVV10": {"on_each_member's_sign": {"agree": 6, "disagree": 0}, "on_each_pair's_order": {"agree": 15, "disagree": 0}, "mean_difference": 10.9, "mean_absolute_difference_as_percent_of_the_mean_size": 27.5, "mean_absolute_difference_in_changes_between_members_as_percent_of_their_mean_size": 28.1}}}, {"quantity": "the film's gap, in eV", "methods_and_checks": ["Single points, in VASP unless another code is named, on r²SCAN+rVV10 structures that the learned potential PET-MAD searched, at 0 K with static nuclei. One-shot HSE06 is HSE06's energy and levels on r²SCAN+rVV10's orbitals, without self-consistency. The crystals' ionisation energies in HSE06, one-shot or self-consistent, against 9 from photoemission on oxides and GaN: 7% off on average (our mark is 10%), and 3 are too large in size; the changes between them are 71% off (mark 50%), and 24 of 27 go the right way. This missed our marks. A search with twice the effort, from another seed, found a lower form, by over 0.02 J/m², in 3 of 34 films with an ending or moved ions that keep their phase. The largest gain was 0.09 J/m², or 8% of their mean surface energy. The records give the forms so found, but a film with no such start may have missed as much. With hydrogen on the faces, the levels depend on which of several nearly tied arrangements is lowest. In 33 of our first 94 watered films with several forms, those within 0.1 eV of each other differed by over 0.5 eV in the vacuum's step, and by up to 1.9 eV, or 30% of an ionisation energy. One-shot gaps are wider than self-consistent ones by 10% in TiO2, 32% in CeO2, and within 5% of them in our other compounds that had both."], "members": [{"member": "n = 1", "r²SCAN+rVV10": 4.65, "one-shot HSE06": 5.85}, {"member": "n = 2", "r²SCAN+rVV10": 4.64, "one-shot HSE06": 5.84}, {"member": "n = 3", "r²SCAN+rVV10": 4.66, "one-shot HSE06": 5.8}, {"member": "n = 4", "note": "Some of its molecules are on no cation, and its levels depend on how those are turned, so they aren't compared."}, {"member": "n = 5", "note": "Some of its molecules are on no cation, and its levels depend on how those are turned, so they aren't compared."}, {"member": "n = 6", "note": "Some of its molecules are on no cation, and its levels depend on how those are turned, so they aren't compared."}], "agreement": {"margin": 0.05, "one-shot HSE06 against r²SCAN+rVV10": {"on_each_member's_sign": {"agree": 3, "disagree": 0}, "on_each_pair's_order": {"agree": 0, "disagree": 0, "too_close_to_tell": 3}, "mean_difference": 1.18, "mean_absolute_difference_as_percent_of_the_mean_size": 25.4, "mean_absolute_difference_in_changes_between_members_as_percent_of_their_mean_size": null}}}, {"quantity": "the crystal's ionisation energy through the film's faces, as their mean, in eV", "methods_and_checks": ["Single points, in VASP unless another code is named, on r²SCAN+rVV10 structures that the learned potential PET-MAD searched, at 0 K with static nuclei. One-shot HSE06 is HSE06's energy and levels on r²SCAN+rVV10's orbitals, without self-consistency. The crystals' ionisation energies in HSE06, one-shot or self-consistent, against 9 from photoemission on oxides and GaN: 7% off on average (our mark is 10%), and 3 are too large in size; the changes between them are 71% off (mark 50%), and 24 of 27 go the right way. This missed our marks. A search with twice the effort, from another seed, found a lower form, by over 0.02 J/m², in 3 of 34 films with an ending or moved ions that keep their phase. The largest gain was 0.09 J/m², or 8% of their mean surface energy. The records give the forms so found, but a film with no such start may have missed as much. With hydrogen on the faces, the levels depend on which of several nearly tied arrangements is lowest. In 33 of our first 94 watered films with several forms, those within 0.1 eV of each other differed by over 0.5 eV in the vacuum's step, and by up to 1.9 eV, or 30% of an ionisation energy. One-shot gaps are wider than self-consistent ones by 10% in TiO2, 32% in CeO2, and within 5% of them in our other compounds that had both."], "members": [{"member": "n = 1", "r²SCAN+rVV10": 6.45, "one-shot HSE06": 7.19}, {"member": "n = 2", "r²SCAN+rVV10": 6.54, "one-shot HSE06": 7.28}, {"member": "n = 3", "r²SCAN+rVV10": 6.08, "one-shot HSE06": 6.82}, {"member": "n = 4", "note": "Some of its molecules are on no cation, and its levels depend on how those are turned, so they aren't compared."}, {"member": "n = 5", "note": "Some of its molecules are on no cation, and its levels depend on how those are turned, so they aren't compared."}, {"member": "n = 6", "note": "Some of its molecules are on no cation, and its levels depend on how those are turned, so they aren't compared."}], "agreement": {"margin": 0.05, "one-shot HSE06 against r²SCAN+rVV10": {"on_each_member's_sign": {"agree": 3, "disagree": 0}, "on_each_pair's_order": {"agree": 3, "disagree": 0}, "mean_difference": 0.74, "mean_absolute_difference_as_percent_of_the_mean_size": 11.6, "mean_absolute_difference_in_changes_between_members_as_percent_of_their_mean_size": 0.0}}}, {"quantity": "the energy of the change from the bare film, against free H2O at 0 K, in eV for each (H2O taken up)", "methods_and_checks": ["Single points, in VASP unless another code is named, on r²SCAN+rVV10 structures that the learned potential PET-MAD searched, at 0 K with static nuclei. One-shot HSE06 is HSE06's energy and levels on r²SCAN+rVV10's orbitals, without self-consistency. r²SCAN+rVV10's adsorption energies of water, with no vibrations, against 10 heats measured on oxides' powders: 39% off on average (our mark is 25%), and 10 are too large in size; the changes between them are 59% off (mark 50%), and 26 of 33 go the right way. This missed our marks. r²SCAN+rVV10's adsorption energies of water and ammonia, with no vibrations, against 6 from thermal desorption off single faces of TiO2 and MgO: 24% off on average (our mark is 25%), and 5 are too large in size; the changes between them are 40% off (mark 50%), and 6 of 6 go the right way. This met our marks. r²SCAN+rVV10's surface energies with water, against 7 measured on powders: 62% off on average (our mark is 25%), and 0 are too large in size; the changes between them are 92% off (mark 50%), and 13 of 17 go the right way. This missed our marks. A search with twice the effort, from another seed, found a lower form, by over 0.02 J/m², in 3 of 34 films with an ending or moved ions that keep their phase. The largest gain was 0.09 J/m², or 8% of their mean surface energy. The records give the forms so found, but a film with no such start may have missed as much."], "members": [{"member": "n = 1", "r²SCAN+rVV10": -1.718, "r²SCAN": -1.534, "PBEsol": -1.453, "LDA": -1.856, "one-shot HSE06": -1.284}, {"member": "n = 2", "r²SCAN+rVV10": -1.567, "r²SCAN": -1.416, "PBEsol": -1.37, "LDA": -1.739, "one-shot HSE06": -1.229}, {"member": "n = 3", "r²SCAN+rVV10": -1.426, "r²SCAN": -1.273, "PBEsol": -1.251, "LDA": -1.63, "one-shot HSE06": -1.084}, {"member": "n = 4", "note": "Some of its molecules are on no cation, and its levels depend on how those are turned, so they aren't compared.", "r²SCAN+rVV10": -1.291, "r²SCAN": -1.147, "PBEsol": -1.154, "LDA": -1.522, "one-shot HSE06": -0.974}, {"member": "n = 5", "note": "Some of its molecules are on no cation, and its levels depend on how those are turned, so they aren't compared.", "r²SCAN+rVV10": -1.203, "r²SCAN": -1.061, "PBEsol": -1.09, "LDA": -1.466, "one-shot HSE06": -0.889}, {"member": "n = 6", "note": "Some of its molecules are on no cation, and its levels depend on how those are turned, so they aren't compared.", "r²SCAN+rVV10": -1.119, "r²SCAN": -0.984, "PBEsol": -1.007, "LDA": -1.362, "one-shot HSE06": -0.821}], "agreement": {"margin": 0.03, "all methods": {"on_each_member's_sign": {"agree": 6, "disagree": 0}, "on_each_pair's_order": {"agree": 15, "disagree": 0}}, "r²SCAN against r²SCAN+rVV10": {"on_each_member's_sign": {"agree": 6, "disagree": 0}, "on_each_pair's_order": {"agree": 15, "disagree": 0}, "mean_difference": 0.151, "mean_absolute_difference_as_percent_of_the_mean_size": 10.9, "mean_absolute_difference_in_changes_between_members_as_percent_of_their_mean_size": 6.8}, "PBEsol against r²SCAN+rVV10": {"on_each_member's_sign": {"agree": 6, "disagree": 0}, "on_each_pair's_order": {"agree": 15, "disagree": 0}, "mean_difference": 0.166, "mean_absolute_difference_as_percent_of_the_mean_size": 12.0, "mean_absolute_difference_in_changes_between_members_as_percent_of_their_mean_size": 25.0}, "LDA against r²SCAN+rVV10": {"on_each_member's_sign": {"agree": 6, "disagree": 0}, "on_each_pair's_order": {"agree": 15, "disagree": 0}, "mean_difference": -0.209, "mean_absolute_difference_as_percent_of_the_mean_size": 15.0, "mean_absolute_difference_in_changes_between_members_as_percent_of_their_mean_size": 20.5}, "one-shot HSE06 against r²SCAN+rVV10": {"on_each_member's_sign": {"agree": 6, "disagree": 0}, "on_each_pair's_order": {"agree": 15, "disagree": 0}, "mean_difference": 0.34, "mean_absolute_difference_as_percent_of_the_mean_size": 24.5, "mean_absolute_difference_in_changes_between_members_as_percent_of_their_mean_size": 18.6}}}, {"quantity": "the mean surface stress, in N/m", "methods_and_checks": ["Single points, in VASP unless another code is named, on r²SCAN+rVV10 structures that the learned potential PET-MAD searched, at 0 K with static nuclei. One-shot HSE06 is HSE06's energy and levels on r²SCAN+rVV10's orbitals, without self-consistency. It hasn't been checked against measurements. A search with twice the effort, from another seed, found a lower form, by over 0.02 J/m², in 3 of 34 films with an ending or moved ions that keep their phase. The largest gain was 0.09 J/m², or 8% of their mean surface energy. The records give the forms so found, but a film with no such start may have missed as much."], "members": [{"member": "n = 1", "r²SCAN+rVV10": 3.02}, {"member": "n = 2", "r²SCAN+rVV10": 2.11}, {"member": "n = 3", "r²SCAN+rVV10": 1.15}, {"member": "n = 4", "note": "Some of its molecules are on no cation, and its levels depend on how those are turned, so they aren't compared.", "r²SCAN+rVV10": 1.38}, {"member": "n = 5", "note": "Some of its molecules are on no cation, and its levels depend on how those are turned, so they aren't compared.", "r²SCAN+rVV10": 1.24}, {"member": "n = 6", "note": "Some of its molecules are on no cation, and its levels depend on how those are turned, so they aren't compared.", "r²SCAN+rVV10": 1.34}]}]}